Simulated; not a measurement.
{"material": "GaN, as a (0001) film at -2% biaxial strain", "series": ["Wurtzites, in a cell of 48 formula units, as a film at -2% strain: the host changes", "GaN, in a cell of 48 formula units, as a film: the strain changes"], "method": "Plane-wave PAW DFT in our DFT code, with static nuclei, in a neutral periodic cell of 48 formula units, Ga48N48. Structures were searched with the learned potential PET-MAD, which also proposed the steps, and relaxed on r²SCAN+rVV10's forces at the k-point (¼, ¼, ¼). Values in r²SCAN, PBEsol and LDA are each relaxed again in that functional, on its own lattice, and HSE06's are single points on the r²SCAN+rVV10 structures. Energies, gaps and charges are taken on four k-points that include Γ, after a search for lower electronic states, which also tries spin in the main method, and in the others if the gap is narrow. A gap is between the last filled and the first empty level there, a defect's included. The smooth cutoff is centred at 570 eV, or 510 eV in HSE06. The film is a bulk cell with no surfaces, whose plane is held at this strain from the same composition's stress-free wurtzite phase (positive is tensile). Its height is free. The RPA (with screening to 400 eV) and G₀W₀ are single points on r²SCAN's orbitals, with the r²SCAN+rVV10 structures folded back to their small cells (8×8×5 k-points for 4 atoms). Coordinations are Hoppe's effective ones, with their weighted bond lengths. The layered structure is the wurtzite's own cell, relaxed with each column's mean buckling held at zero, so it needn't be a minimum. Two cells' levels are lined up by the mean electrostatic potential at their N atoms. There is no vibrational, surface or interface energy.", "known_errors": ["The checks against measurements give mean differences, for r²SCAN+rVV10 unless another method is named. Our marks were set beforehand. A value's is in brackets, and changes between compositions or stresses have to be within 50% of their size, with 80% going the right way.", "The lattice constant a, against AlScN and GaScN films: 0.8% off on 13 values (mark 1%); the changes are 31% off; 9 of 9 go the right way. This met our marks.", "The ratio c/a, against AlScN, AlBN, GaScN and ZnMgO films: 0.9% off on 20 values (mark 1.5%); the changes are 33% off; 12 of 12 go the right way. This met our marks.", "The HSE06 gap, against AlScN, AlBN, AlYN and ZnMgO films: 12% off on 13 values (mark 10%); the changes are 39% off; 7 of 8 go the right way. This missed our marks.", "The dopant's share past which rock salt is lower than wurtzite, against where it first appears in films: 33% off on 4 values (mark 25%). This missed our marks. It's 49% against 35 to 40% in AlScN, 37% against 58% in ZnMgO, and 19% against 30% in AlCrN.", "Other dopants weren't checked, nor the effects of vacancies or strain.", "VASP's r²SCAN+rVV10 differs by 1% on 7 energies (of 339 meV per formula unit on average).", "In undoped crystals, on 33 energies (of 350 meV per formula unit on average), the differences from the RPA are 3% for r²SCAN+rVV10, 5% for r²SCAN, 9% for PBEsol, 6% for LDA and 4% for HSE06.", "A doped cell's stress-free phases are searched twice, the second time harder. So a lower form may remain.", "Another quasi-random arrangement of the dopants changed 36 energies between phases by 5% on average, and 27 meV per formula unit at most."], "energy_over_the_wurtzite_phase_meV_per_formula_unit": {"layered hexagonal (held flat)": {"r²SCAN+rVV10": 705.4, "r²SCAN": 683.9, "PBEsol": 672.4, "LDA": 710.8, "HSE06": 693.9, "RPA@r²SCAN": 721.7, "methods_agree_on_the_sign": "yes"}}, "lowest_of_these": {"r²SCAN+rVV10": "wurtzite", "r²SCAN": "wurtzite", "PBEsol": "wurtzite", "LDA": "wurtzite", "HSE06": "wurtzite", "RPA@r²SCAN": "wurtzite"}, "changes": {"from": "GaN, as a (0001) film at 0% biaxial strain", "the layered hexagonal (held flat) phase's energy over the wurtzite phase's, in meV per formula unit": {"r²SCAN+rVV10": 119.1, "r²SCAN": 106.6, "PBEsol": 113.4, "LDA": 123.4, "HSE06": 109.8, "RPA@r²SCAN": 124.0, "methods_agree_on_the_sign": "yes"}, "the wurtzite phase's gap, in eV": {"r²SCAN+rVV10": 0.07, "r²SCAN": 0.07, "PBEsol": 0.06, "LDA": 0.05, "HSE06": 0.09, "G₀W₀@r²SCAN": 0.12, "methods_agree_on_the_sign": "yes"}, "the wurtzite phase's last filled and first empty levels, in eV": {"HSE06": [0.06, 0.14]}}, "phases": {"wurtzite": {"search": "PET-MAD relaxed 1 start, of which 1 kept this phase, and r²SCAN+rVV10 refined 1.", "r²SCAN+rVV10": {"a_A": 3.113, "c_A": 5.225, "c_over_a": 1.678, "mean_u": 0.3715, "least_and_most_buckling_of_a_column_A": [0.67, 0.67], "volume_per_cation_site_A3": 21.93, "by_element": {"Ga": {"coordination": 4.0, "bond_A": 1.924, "bader_charge_e": 1.68}, "N": {"coordination": 4.0, "bond_A": 1.924, "bader_charge_e": -1.68}}, "mean_stress_in_the_plane_GPa": -9.8}, "r²SCAN": {"a_A": 3.12, "c_A": 5.236}, "PBEsol": {"a_A": 3.119, "c_A": 5.236}, "LDA": {"a_A": 3.09, "c_A": 5.192}, "gap_eV": {"r²SCAN+rVV10": 2.44, "r²SCAN": 2.43, "PBEsol": 1.95, "LDA": 2.18, "HSE06": 3.35, "G₀W₀@r²SCAN": 3.72}}, "layered hexagonal (held flat)": {"r²SCAN+rVV10": {"a_A": 3.113, "c_A": 5.287, "c_over_a": 1.698, "mean_u": 0.5, "least_and_most_buckling_of_a_column_A": [0.0, 0.0], "volume_per_cation_site_A3": 22.19, "by_element": {"Ga": {"coordination": 3.0, "bond_A": 1.797, "bader_charge_e": 1.7}, "N": {"coordination": 3.0, "bond_A": 1.797, "bader_charge_e": -1.7}}, "mean_stress_in_the_plane_GPa": -33.2}, "r²SCAN": {"a_A": 3.12, "c_A": 5.403}, "PBEsol": {"a_A": 3.119, "c_A": 5.307}, "LDA": {"a_A": 3.09, "c_A": 5.232}, "gap_eV": {"r²SCAN+rVV10": 2.89, "r²SCAN": 2.84, "PBEsol": 2.36, "LDA": 2.66, "HSE06": 3.77}, "last_filled_and_first_empty_levels'_shifts_from_the_wurtzite_phase_eV": {"HSE06": [-0.2, 0.22]}}}, "r²SCAN+rVV10_structure_of_the_wurtzite_phase": {"cell_A": [[9.34, 0.0, 0.0], [0.0, 10.785, 0.0], [0.0, 0.0, 10.45]], "fractional_positions": {"Ga": "0.0000 0.0000 0.0000; 0.1667 0.2500 0.0000; 0.0000 0.1667 0.2500; 0.1666 0.4167 0.2500; 0.0000 0.0000 0.5000; 0.1667 0.2500 0.5000; 0.0000 0.1667 0.7500; 0.1667 0.4167 0.7500; 0.0000 0.5000 0.0000; 0.1667 0.7500 0.0000; 0.0000 0.6667 0.2500; 0.1666 0.9167 0.2500; 0.0000 0.5000 0.5000; 0.1667 0.7500 0.5000; 0.0000 0.6667 0.7500; 0.1667 0.9167 0.7500; 0.3334 0.0000 0.0000; 0.5000 0.2500 0.0000; 0.3333 0.1667 0.2500; 0.5000 0.4167 0.2500; 0.3334 0.0000 0.5000; 0.5000 0.2500 0.5000; 0.3333 0.1667 0.7500; 0.5000 0.4167 0.7500; 0.3334 0.5000 0.0000; 0.5000 0.7500 0.0000; 0.3333 0.6667 0.2500; 0.5000 0.9167 0.2500; 0.3334 0.5000 0.5000; 0.5000 0.7500 0.5000; 0.3333 0.6667 0.7500; 0.5000 0.9167 0.7500; 0.6667 0.0000 0.0000; 0.8334 0.2500 0.0000; 0.6667 0.1667 0.2500; 0.8333 0.4167 0.2500; 0.6667 0.0000 0.5000; 0.8334 0.2500 0.5000; 0.6667 0.1667 0.7500; 0.8333 0.4167 0.7500; 0.6667 0.5000 0.0000; 0.8334 0.7500 0.0000; 0.6667 0.6667 0.2500; 0.8333 0.9167 0.2500; 0.6667 0.5000 0.5000; 0.8334 0.7500 0.5000; 0.6667 0.6667 0.7500; 0.8333 0.9167 0.7500", "N": "0.0000 0.0000 0.1857; 0.1667 0.2500 0.1857; 0.0000 0.1666 0.4357; 0.1666 0.4167 0.4357; 0.0000 0.0000 0.6857; 0.1667 0.2500 0.6857; 0.0000 0.1666 0.9357; 0.1666 0.4167 0.9357; 0.0000 0.5000 0.1857; 0.1667 0.7500 0.1857; 0.0000 0.6667 0.4357; 0.1666 0.9167 0.4357; 0.0000 0.5000 0.6857; 0.1667 0.7500 0.6857; 0.0000 0.6666 0.9357; 0.1666 0.9167 0.9357; 0.3333 0.0000 0.1857; 0.5000 0.2500 0.1857; 0.3333 0.1666 0.4357; 0.5000 0.4167 0.4357; 0.3333 0.0000 0.6857; 0.5000 0.2500 0.6857; 0.3333 0.1667 0.9357; 0.5000 0.4166 0.9357; 0.3333 0.5000 0.1857; 0.5000 0.7500 0.1857; 0.3333 0.6667 0.4357; 0.5000 0.9167 0.4357; 0.3333 0.5000 0.6857; 0.5000 0.7500 0.6857; 0.3333 0.6667 0.9357; 0.5000 0.9167 0.9357; 0.6667 0.0000 0.1857; 0.8333 0.2500 0.1857; 0.6666 0.1666 0.4357; 0.8333 0.4167 0.4357; 0.6667 0.0000 0.6857; 0.8333 0.2500 0.6857; 0.6666 0.1667 0.9357; 0.8333 0.4167 0.9357; 0.6667 0.5000 0.1857; 0.8333 0.7500 0.1857; 0.6666 0.6667 0.4357; 0.8333 0.9166 0.4357; 0.6667 0.5000 0.6857; 0.8333 0.7500 0.6857; 0.6666 0.6667 0.9357; 0.8333 0.9167 0.9357"}}, "run_times": ["one phase's search with PET-MAD, and its r²SCAN+rVV10 relaxations in our DFT code (96 atoms): 48 s on 4 vCPUs (AMD EPYC).", "one phase's r²SCAN+rVV10 relaxations in our DFT code as a clamped film, with starts and steps from PET-MAD (96 atoms): 49 s on 4 vCPUs (AMD EPYC).", "one route's r²SCAN+rVV10 relaxations and elastic bands in our DFT code, with starts and steps from PET-MAD (96 atoms): 2,009 s on 4 vCPUs (AMD EPYC).", "r²SCAN+rVV10 single points in our DFT code, with a search for lower electronic states and Bader charges (96 atoms): 130 s on 16 vCPUs (AMD EPYC).", "the phases, bands and saddle relaxed again in r²SCAN, in our DFT code, with steps from PET-MAD (96 atoms): 482 s on 16 vCPUs (AMD EPYC).", "r²SCAN single points in our DFT code, with a search for lower electronic states (96 atoms): 35 s on 16 vCPUs (AMD EPYC).", "the phases, bands and saddle relaxed again in PBEsol, in our DFT code, with steps from PET-MAD (96 atoms): 184 s on 16 vCPUs (AMD EPYC).", "PBEsol single points in our DFT code, with a search for lower electronic states (96 atoms): 32 s on 16 vCPUs (AMD EPYC).", "the phases, bands and saddle relaxed again in LDA, in our DFT code, with steps from PET-MAD (96 atoms): 322 s on 16 vCPUs (AMD EPYC).", "LDA single points in our DFT code, with a search for lower electronic states (96 atoms): 25 s on 16 vCPUs (AMD EPYC).", "HSE06 single points in our DFT code, with a search for lower electronic states (96 atoms): 30 s on one H200.", "single point with r²SCAN, then the RPA, in our DFT code, 3 runs (4 atoms): 12 to 14 s each on one H200.", "single point with r²SCAN, then GW, in our DFT code (4 atoms): 12 s on one H200."]}